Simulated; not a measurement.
{"formula": "Y5Bi3S", "space_group": "P6_3/mcm", "property": "magnetic moments under pressure", "method": {"name": "r²SCAN+rVV10, from cells of slightly less and more volume with the shape and atoms relaxed, at 0 K", "program": "dft", "known_error": "In our tests of r²SCAN on three strongly magnetic metals, the net moment's fall with pressure was within 12% of the measured one in two of them, but three times too small in YFe₂, and in 29 crystals whose d ln m/d ln V was 1 or more, another meta-GGA found no magnetic order in half, and typically differed by a factor of two in the rest."}, "notes": ["The values leave out spin–orbit coupling."], "caution": "The crystal's structure or ground state is in some doubt; see the notes after the results.", "structure": {"cell": {"a": 9.115, "c": 6.565}, "sites": [["Y", "4d", "1/3", "2/3", 0], ["Y", "6g", 0.2484, 0, 0.25], ["Bi", "6g", 0.6045, 0, 0.25], ["S", "2b", 0, 0, 0]], "relaxed_in": "r²SCAN+rVV10", "starting_structure": "a guess, made by putting other elements into another crystal's structure, and relaxing or resizing it with learned potentials"}, "values": {"log_moment_slope_with_log_volume": 1.37, "hydrostatic_bulk_modulus_GPa": 71.5}, "ground_state": {"method": "r²SCAN+rVV10", "program": "dft", "energy_above_hull_meV_per_atom": 0, "magnetic_order": "antiferromagnetic", "kind_of_order_is_decided_in_this_method": false}, "notes_on_the_results": {"notes": ["With 2% less and more volume (steps of 0.02 in ln V), and the shape and atoms relaxed, in the same magnetic order, the pressure changes by +1.49 and −1.37 GPa, which is a bulk modulus of 71.5 GPa. Each 1% of volume changes a by 0.29% and c by 0.42%.", "The integral of the spin density's size, which is 0.08 μB per atom, changes by −2.65% when squeezed and by +2.82% when stretched, so d ln m/d ln V is 1.37.", "The remaining notes are on the crystal's structure and ground state.", "The magnetic order is undecided, since the lowest states are too close to rank with confidence. DFT often gives a metal weak moments that the real one lacks, so this one's may not be real."]}, "run_times": {"this_property": ["r²SCAN+rVV10 relaxation in a fixed cell, 5 runs (18 atoms, 288 k-points, spin-polarised): from 1.7 min (3 steps) to 3.8 min (4 steps) on 16 vCPUs (Intel Xeon), summing to 13 min."]}}